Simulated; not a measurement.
{"formula": "KNa2CeI6", "space_group": "R3", "property": "Bader charges", "method": {"name": "r²SCAN+U (U = 1 eV on Ce), with Bader's analysis of the density", "program": "our DFT code", "known_error": "In our tests on over 100 crystals, our DFT code's and VASP's mean charges of an element differed by 0.01 e in the median, and by about 0.3 e at most, in perchlorates, where our DFT code's match a calculation with all the electrons."}, "notes": ["A Bader charge is not an oxidation state: in a salt it's usually smaller, and in an alloy it also counts how the atoms share the space.", "Our own script averages the atoms' charges, and gives any maximum of the density on a bond between two like atoms of a non-metal or metalloid to those atoms.", "The values leave out spin–orbit coupling.", "The remaining notes are on the crystal's structure and ground state.", "In our tests on UO₂, CeO₂ and CeF₃, the gap in r²SCAN+U was about 1 to 3 eV too narrow (against the measured gaps in Chen and Kaltsoyannis, J. Phys. Chem. C 126, 11426, 2022; Lukens et al., Chemical Science, 2023; and Itoh et al., Journal of Luminescence, 2009).", "r²SCAN+U can choose the wrong magnetic order, or give one to a crystal that really has none."], "caution": "Some of these results are doubtful; see the notes after them.", "values": {"mean_charges_e": null}, "structure": {"cell": {"a": 8.172, "c": 22.46}, "sites": [["K", "3a", 0, 0, 0], ["Na", "3a", 0, 0, 0.1906], ["Na", "3a", 0, 0, 0.7009], ["Ce", "3a", 0, 0, 0.5125], ["I", "9b", 0.0026, 0.3428, 0.7727], ["I", "9b", 0.0559, 0.7069, 0.2684]], "relaxed_in": "r²SCAN+U (U = 1 eV on Ce)", "starting_structure": "a calculated one from the Alexandria database"}, "ground_state": {"method": "r²SCAN+U", "program": "our DFT code", "energy_above_hull_meV_per_atom": 21, "magnetic_order": "ferromagnetic", "kind_of_order_is_decided_in_this_method": false}, "notes_on_the_results": {"notes": ["A run for this analysis departs from the ground state's: a moment differs by 2.06 μB. So one of the two isn't converged, or they are in different states. For that reason its figures, which follow, don't count as the crystal's values.", "Bader charges, in e, as each element's mean: K +0.84, Na +0.87, Ce +1.89 and I −0.75.", "The atoms' regions have mean volumes, in Å³, of: K 23.3, Na 10.7, Ce 22.8 and I 58.9. They leave out 3% of the cell, where the density is under 0.001 electrons per bohr³.", "The remaining notes are on the crystal's structure and ground state.", "The magnetic order is undecided, since the lowest states are too close to rank with confidence. The spins lie 8.2 Å or more apart and hardly couple, so they would be paramagnetic at all but the lowest temperatures."]}, "run_times": {"this_property": ["Our DFT code, r²SCAN+U single point with Bader charges (10 atoms, 98 k-points, spin-polarised): 2.8 min on 16 vCPUs (Intel Xeon)."]}}